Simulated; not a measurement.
{"formula": "CsAgTe3", "space_group": "C2/c", "property": "relaxed structure and formation energy", "method": {"name": "r²SCAN+rVV10", "program": "dft"}, "notes": ["A learned potential took the relaxation's first steps, and DFT finished it. No distortion of lower symmetry was looked for, except any that an order of spins or orbitals brings, so the crystal may be unstable against one.", "The values with spin–orbit coupling rest on a further run, with no atom moved. All the others leave it out.", "The hull is built from a list of measured and predicted phases of these elements, in the same method. Most of those were relaxed by a learned potential and then loosely by DFT, which in a few left the potential's cell as it was.", "In our tests the cohesive energies of 22 transition metals missed by 0.4 eV per atom on average, and a compound carries its elements' errors in proportion.", "A label such as Te1 counts that element's sites, in the structure's order.", "The formation energy is relative to bcc Cs, fcc Ag and trigonal Te.", "Our list of phases has no other structure of this formula, so none was compared.", "r²SCAN+rVV10 puts Cu's and Ag's filled d levels too high, so such a compound's gap is typically 0.6 to 1.1 eV too narrow, and can close."], "caution": "Some of these results are doubtful; see the notes after them.", "structure": {"cell": {"a": 7.263, "b": 12.626, "c": 8.424, "beta": 104.04}, "sites": [["Cs", "4e", 0, 0.1777, 0.25], ["Ag", "4e", 0, 0.4666, 0.25], ["Te", "4e", 0, 0.7961, 0.25], ["Te", "8f", 0.2309, 0.4304, 0.0505]], "relaxed_in": "r²SCAN+rVV10", "before_relaxation": {"source": "a calculated one from the Alexandria database", "space_group": "C2/c", "cell": {"a": 7.341, "b": 13.544, "c": 8.458, "beta": 107.57}, "sites": [["Cs", "4e", 0, 0.1602, 0.25], ["Ag", "4e", 0, 0.4517, 0.25], ["Te", "4e", 0, 0.7941, 0.25], ["Te", "8f", 0.2138, 0.4197, 0.0446]]}}, "values": {"formation_energy_eV_per_atom": -0.471, "energy_above_hull_meV_per_atom": 40, "cohesive_energy_eV_per_atom": 2.76, "band_gap_eV": 0.38, "gap_is_direct": false, "least_direct_gap_eV": 0.87, "density_g_per_cm3": 5.53, "volume_Å3_per_atom": 37.47, "magnetic_order": "none", "formation_energy_with_spin_orbit_eV_per_atom": -0.469, "band_gap_with_spin_orbit_eV": 0.4, "least_direct_gap_with_spin_orbit_eV": 0.82, "dimensions_of_bonding": 3, "is_polar": false, "nearest_neighbours_Å": {"Ag–Te": 2.69, "Te–Te": 2.82, "Cs–Ag": 3.65}, "neighbours": {"Cs": "1 Ag at 3.65 Å and 10 Te at 3.81 to 4.23 Å [1 more Te at 4.82 Å]", "Ag": "4 Te (2 at 2.69 and 2 at 2.98 Å) and 1 Cs at 3.65 Å [AgTe₄, with angles of 81, 107, 128 and 160°]", "Te1": "2 Te at 2.82 Å (106° apart) and 4 Cs (2 at 3.93 and 2 at 4.23 Å)", "Te2": "2 Ag at 2.69 and 2.98 Å, 1 Te at 2.82 Å and 3 Cs (1 at 3.81, 1 at 3.85 and 1 at 4.15 Å)"}, "lowest_mixture_of_other_formulas": [{"formula": "Cs2Te5", "space_group": "Cmcm", "share_of_atoms": 0.467, "formation_energy_eV_per_atom": -0.686, "structure_is_from": "the Materials Project"}, {"formula": "CsAg3Te2", "space_group": "C2/m", "share_of_atoms": 0.4, "formation_energy_eV_per_atom": -0.478, "structure_is_from": "the Materials Project"}, {"formula": "Te", "share_of_atoms": 0.133}], "energy_above_that_mixture_meV_per_atom": 40}, "notes_on_the_results": {"notes": ["With a gap as narrow as this crystal's, r²SCAN+rVV10 can put the wrong valley lowest, as it does in Ge.", "Through its 4 Te, Ag shares edges with 2 Ag. That count leaves out Cs.", "No moments survive from a start with parallel spins.", "The band gap is indirect, from a point near k = (0.56, 0, 0.07) to the zone-boundary point k = (0, 1, 0). The least direct gap lies at the zone-boundary point k = (0, 1, 0). Here k is in the reciprocal axes of the conventional cell."], "on_the_method": {"known_error": "On compounds with a large volume per atom in our tests, it missed measured formation enthalpies by 0.06 eV per atom and volumes by 1.7% on average. Its competing phases and elements may have used any of our builds. Put on one zero, their energies agreed within 0.13 meV per atom in nine of ten, but about one magnetic run in fifty ended in another state."}}, "run_times": {"relaxation_and_ground_state": ["The learned potential PET-MAD, first guess at the structure, which DFT may not use (10 atoms): 17 s on 4 vCPUs (AMD EPYC).", "r²SCAN+rVV10 single point, 5 runs (10 atoms): from 10 s (30 k-points, spin-polarised, light settings) to 17 s (144 k-points) on 4 vCPUs, summing to 60 s.", "r²SCAN+rVV10 relaxation, 2 runs (10 atoms): 23 s (100 k-points, 2 steps) and 56 s (48 k-points, 9 steps) on 4 vCPUs (Intel Xeon).", "r²SCAN+rVV10 single point with band energies, 2 runs (10 atoms, 80 k-points): 17 s (bands at 25 k-points) and 48 s (bands at 112 k-points) on 4 vCPUs.", "r²SCAN+rVV10+SOC single point with band energies (10 atoms, 30 k-points, bands at 13 k-points): 9 s on 16 vCPUs (AMD EPYC).", "Together these used 17 vCPU-minutes."]}}